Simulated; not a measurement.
{"formula": "Li2FeTiO4", "space_group": "Cc", "property": "altermagnetism and spin splitting", "method": {"name": "r²SCAN+U (U = 2.5 eV on Fe and 1.4 eV on Ti)", "program": "dft", "known_error": "Its classing of a given order agreed with a second analysis for all 137 antiferromagnets in our tests, so it is as sure as the calculated order and structure."}, "notes": ["The remaining notes are on the crystal's structure and ground state.", "In our tests on oxides, the gap in r²SCAN with a U missed measured ones by 0.5 eV on average, and was about as often too wide as too narrow.", "r²SCAN+U can choose the wrong magnetic order, or give one to a crystal that really has none."], "caution": "The crystal's structure or ground state is in some doubt; see the notes after the results.", "structure": {"cell": {"a": 5.768, "b": 5.759, "c": 8.819, "beta": 90.1}, "sites": [["Li", "4a", 0, 0.0025, 0], ["Li", "4a", 0.2445, 0.2535, 0.2857], ["Fe", "4a", 0.0022, 0.4966, 0.5078], ["Ti", "4a", 0.2283, 0.236, 0.7433], ["O", "4a", 0.0004, 0.4984, 0.751], ["O", "4a", 0.0062, 0.0069, 0.7452], ["O", "4a", 0.2559, 0.2503, 0.5226], ["O", "4a", 0.2553, 0.2526, 0.9631]], "relaxed_in": "r²SCAN+U (U = 2.5 eV on Fe and 1.4 eV on Ti)", "starting_structure": "a calculated one from the Materials Project"}, "values": {"is_altermagnet": false, "largest_spin_moment_within_a_sphere_μB": 3.41, "best_other_order_less_best_altermagnet_meV_per_magnetic_atom": -48}, "ground_state": {"method": "r²SCAN+U", "program": "dft", "energy_above_hull_meV_per_atom": 47, "magnetic_order": "antiferromagnetic"}, "notes_on_the_results": {"notes": ["In the calculated order, spins are opposed in all of the Fe–Fe pairs at 4.08 Å and in all at 4.41 Å. The real crystal's pattern can be another.", "It isn't an altermagnet, since a translation takes one spin's atoms to the other's, which makes the two spins' bands the same at every k-point. Of the orders that were searched, the best altermagnet lies 48 meV per Fe higher. That compares the best order of each sort on the structure and k-points of the search's rougher runs, and so leaves out what each gains by relaxing.", "The remaining notes are on the crystal's structure and ground state.", "Another structure of this formula, one from the Materials Project in space group Cm, lies 8 meV per atom below the crystal.", "The lowest calculated mixture of competing phases rests on the fitted energy of Fe, with which that metal's compounds are usually off by 0.1 eV for each of its atoms, and seldom by over 0.3. Alloys and other metal-rich compounds of Fe are left out in r²SCAN+U, and one of them might lower the mixture."]}}